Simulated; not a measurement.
{"reaction": "Ga(NH2)2(NMe2) → Ga(NH2)2 + NMe2", "what": "Loss of NMe2 from diamido(dimethylamido)gallium as a radical, in the gas", "ligands": {"NH2": "amido", "NMe2": "dimethylamido"}, "about": "Each species is calculated as one uncharged molecule in vacuum, in its lowest form found, whatever its form in a real solid, liquid or vapour. Molecules are chosen to fill series, and some have never been made.", "series": ["Loss of NMe2 from M(NH2)2(NMe2) as a radical, in the gas", "Loss of X from Ga(NH2)2X as a radical, in the gas", "Loss of NMe2 from Ga(NMe2)Z2 as a radical, in the gas", "Loss of NMe2 from Ga(NMe2)ₙ(NH2)₃₋ₙ as a radical, in the gas"], "method": {"program": "The DFT code, in Gaussian basis sets, with all electrons and scalar relativity (X2C).", "structures": "Shapes, conformers and spins were searched with the learned potential OrbMol-v2. The lowest few of each spin were then relaxed in PBE0-D3(BJ), which also gave the harmonic vibrations. That used x2c-TZVPPall on C and H, and the energies' basis on other atoms.", "energies": "Single points on those structures, each with a search for lower electronic states, in x2c-TZVPPall (quadruple zeta from K on) with added diffuse functions, and with no counterpoise correction. Open shells are unrestricted, and so is a singlet where that lowers it. Each species has the spin that is lowest in ωB97M-V, which is the main method. ωB97M(2) is a double hybrid.", "CCSD(T)": "On restricted Hartree–Fock orbitals, in x2c-TZVPPall, plus MP2's change on going to x2c-QZVPPall with added diffuse functions. Hf to Hg instead have cc-pwCVTZ-PP and cc-pwCVQZ-PP, with core potentials. The valence is correlated, with any shells just under it, and the rest is frozen. It isn't extrapolated to a complete basis.", "thermal_terms": "An ideal gas at 1 bar, of rigid rotors with PBE0-D3(BJ)'s unscaled harmonic vibrations. The entropy of modes under about 100 cm⁻¹ is damped by Grimme's formula. Only one conformer counts, so entropies and free energies of floppy molecules are rough. All the methods share these terms, and the spin–orbit shift.", "charges_and_bond_orders": "Intrinsic charges and spin populations come from the DFT code's own form of intrinsic atomic orbitals, and bond orders are Wiberg–Mayer indices in similar orbitals.", "spin_orbit_coupling": "Only degenerate radicals' first-order lowering is counted, from their PBE0 orbitals, or for a free atom from the DFT code's built-in PBE atom."}, "check_against_measurements": "This reaction counts as unchecked, as the check had too few cases like it. On 36 measured main-group bond enthalpies (nearly all to H, halogens or alkyls, and none of them to Ga or In), ωB97M-V is off by a mean of 10 kJ/mol (3.1%), and passes the marks that were set beforehand.", "check_of_the_search": "Of 139 random reactions that were searched again, with 2.5 times the effort and other random starts, 0 of 263 species and 2 of 32 saddles came out over 4 kJ/mol lower. The largest fall in a barrier was 41 kJ/mol (13%). The reaction enthalpies moved by a mean of 0.1 kJ/mol (0.04%). That leaves out 1 whose repeat hadn't ended.", "products_less_reactants": {"enthalpy_at_298_K_kJ_per_mol": {"ωB97M-V": 313.9, "PBE0-D3(BJ)": 300.1, "r²SCAN-D4": 285.8, "ωB97M(2)": 323.0, "CCSD(T)": 326.9}, "agreement": "The 5 values agree on its sign. They span 41 kJ/mol, or 13% of ωB97M-V's.", "its_parts_kJ_per_mol": {"ωB97M-V electronic energy": 326.7, "spin–orbit shift": 0.0, "PBE0-D3(BJ) zero-point energy": -14.2, "heating to 298 K": 1.4}, "PBE0-D3(BJ)_entropy_at_298_K_J_per_mol_K": 180, "ωB97M-V_Gibbs_energy_at_1_bar_kJ_per_mol": {"298 K": 260, "500 K": 223, "700 K": 187}, "D3(BJ)_dispersion's_part_of_PBE0's_value_kJ_per_mol": 9.7}, "the_broken_bond_in_PBE0-D3(BJ)": {"ligand": "NMe2", "distances_Å": {"Ga–N": 1.81}, "bond_order": 0.91, "relaxed_force_constant_N_per_m": 373, "ligand's_intrinsic_charge_e": -0.33, "ligand's_Bader_charge_e": -0.55, "electronic_energy_to_part_the_unrelaxed_fragments_kJ_per_mol": 317, "their_relaxation_afterwards_kJ_per_mol": {"the rest": -4, "the ligand": -1}}, "ceilings_on_the_rate": {"method": "A rough ceiling, as no path was searched: the equilibrium constant, times the rate at which the two products would rejoin if every collision of hard spheres 5 Å across did so, and at most kT/h. A barrier to rejoining, a change of spin or the need to line up makes the real rate lower, perhaps by powers of ten. It's the forward rate alone, in the high-pressure limit, so a small molecule at a reactor's pressure can be far slower, and a surface far faster. The rates aren't checked against measurements, and an error of 10 kJ/mol changes one 8-fold at 300 °C. The methods share their entropies, whose error can be tenfold too, and isn't in the spread.", "200 °C": {"log10_of_the_rate_per_s": {"ωB97M-V": -15.3, "PBE0-D3(BJ)": -13.8, "r²SCAN-D4": -12.2, "ωB97M(2)": -16.3, "CCSD(T)": -16.8}, "spread_across_methods_in_powers_of_ten": 4.5, "in_ωB97M-V": {"set_by": "the products' parting", "ΔH_kJ_per_mol": 312, "log10_of_the_prefactor_of_exp(−ΔH/RT)_per_s": 19.1}}, "300 °C": {"log10_of_the_rate_per_s": {"ωB97M-V": -9.3, "PBE0-D3(BJ)": -8.1, "r²SCAN-D4": -6.8, "ωB97M(2)": -10.1, "CCSD(T)": -10.5}, "spread_across_methods_in_powers_of_ten": 3.7, "in_ωB97M-V": {"set_by": "the products' parting", "ΔH_kJ_per_mol": 311, "log10_of_the_prefactor_of_exp(−ΔH/RT)_per_s": 19.0}}, "400 °C": {"log10_of_the_rate_per_s": {"ωB97M-V": -5.1, "PBE0-D3(BJ)": -4.0, "r²SCAN-D4": -2.9, "ωB97M(2)": -5.8, "CCSD(T)": -6.1}, "spread_across_methods_in_powers_of_ten": 3.2, "in_ωB97M-V": {"set_by": "the products' parting", "ΔH_kJ_per_mol": 310, "log10_of_the_prefactor_of_exp(−ΔH/RT)_per_s": 19.0}}}, "species": [{"species": "Ga(NH2)2(NMe2)", "name": "diamido(dimethylamido)gallium", "formula": "C2H10GaN3", "spin": "singlet", "starts_relaxed": {"by the learned potential": 32, "by DFT, until clearly higher": 1}, "in_PBE0-D3(BJ)": {"bonds_to_the_centre": [{"ligand": "NH2", "count": 2, "distances_Å": {"Ga–N": 1.818}, "bond_order": 0.96, "relaxed_force_constant_N_per_m": 306, "ligand's_intrinsic_charge_e": -0.35}, {"ligand": "NMe2", "count": 1, "distances_Å": {"Ga–N": 1.81}, "bond_order": 0.91, "relaxed_force_constant_N_per_m": 373, "ligand's_intrinsic_charge_e": -0.33}], "angles_degrees": {"N–Ga–N": [120]}, "centre's_charge_e": {"intrinsic": 1.02, "Bader": 1.68}, "dipole_moment_D": 0.18, "highest_filled_level_eV": -5.93, "orbital_gap_eV": 5.4, "zero_point_energy_kJ_per_mol": 347.8, "entropy_at_298_K_J_per_mol_K": 409, "strongest_harmonic_infrared_bands_[cm⁻¹,km/mol]": [[340, 244], [817, 79], [1024, 96], [2968, 237], [2994, 117]], "atoms_Å": "Ga 0.000 0.000 0.000; N 1.094 0.288 1.424; H 0.912 -0.202 2.284; H 2.087 0.365 1.281; N -1.630 -0.770 0.231; H -2.025 -0.805 1.156; H -2.361 -0.609 -0.443; C -0.263 0.290 -2.837; N 0.537 0.486 -1.659; C 1.803 1.109 -1.929; H -0.507 1.243 -3.330; H 0.253 -0.335 -3.580; H -1.204 -0.206 -2.595; H 2.421 0.504 -2.608; H 1.679 2.096 -2.399; H 2.372 1.258 -1.009"}}, {"species": "Ga(NH2)2", "name": "diamidogallium", "formula": "H4GaN2", "spin": "doublet", "⟨S²⟩_in_ωB97M-V": 0.753, "starts_relaxed": {"by the learned potential": 32, "by DFT, until clearly higher": 3}, "in_PBE0-D3(BJ)": {"bonds_to_the_centre": [{"ligand": "NH2", "count": 2, "distances_Å": {"Ga–N": 1.844}, "bond_order": 1.04, "relaxed_force_constant_N_per_m": 245, "ligand's_intrinsic_charge_e": -0.33}], "angles_degrees": {"N–Ga–N": [115]}, "centre's_charge_e": {"intrinsic": 0.66, "Bader": 1.06}, "centre's_intrinsic_spin_population": 0.74, "dipole_moment_D": 0.02, "highest_filled_level_eV": -5.64, "orbital_gap_eV": 3.11, "zero_point_energy_kJ_per_mol": 130.9, "entropy_at_298_K_J_per_mol_K": 310, "strongest_harmonic_infrared_bands_[cm⁻¹,km/mol]": [[408, 182], [448, 52], [662, 91], [1546, 53], [3669, 36]], "atoms_Å": "Ga 0.000 0.000 0.000; N 1.071 1.137 -0.980; H 1.851 0.741 -1.481; H 0.593 1.800 -1.578; N -1.527 0.779 0.677; H -2.089 0.245 1.322; H -1.434 1.726 1.023"}}, {"species": "NMe2", "name": "dimethylaminyl radical", "formula": "C2H6N", "smiles": "C[N]C", "spin": "doublet", "⟨S²⟩_in_ωB97M-V": 0.754}], "run_times": ["search over shapes, conformers and spins, with the learned potential OrbMol-v2, 3 runs (7 to 16 atoms): 11 to 130 s each on 4 vCPUs (AMD EPYC).", "PBE0-D3(BJ) relaxations and vibrations, in the DFT code (16 atoms): 92 s on 8 vCPUs (AMD EPYC).", "single points in four functionals, with PBE0's charges and bond orders, in the DFT code (16 atoms): 66 s on 8 vCPUs (AMD EPYC).", "PBE0-D3(BJ) relaxations and vibrations, in the DFT code, 2 runs (7 to 9 atoms): 16 to 207 s each on 4 vCPUs (AMD EPYC).", "single points in four functionals, with PBE0's charges and bond orders, in the DFT code, 2 runs (7 to 9 atoms): 31 to 40 s each on 4 vCPUs (AMD EPYC).", "CCSD(T) in a triple-zeta basis, and MP2 in a quadruple-zeta one, in the DFT code (16 atoms): 97 s on 16 vCPUs (AMD EPYC).", "CCSD(T) in a triple-zeta basis, and MP2 in a quadruple-zeta one, in the DFT code, 2 runs (7 to 9 atoms): 28 to 31 s each on 8 vCPUs (AMD EPYC, Intel Xeon).", "PBE0-D3(BJ) single points of the two unrelaxed fragments, in the DFT code (7 atoms): 6 s on 4 vCPUs (AMD EPYC)."]}